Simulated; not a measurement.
{"formula": "CeOs4P12", "space_group": "Im-3", "property": "relaxed structure and ground state", "method": {"name": "LAK", "program": "VASP 6.6.1", "in_general": "The crystal is relaxed with density functional theory in VASP, a plane-wave PAW code, using LAK, a meta-GGA functional, with spin. DFT starts from a learned potential's guess (PET-MAD or PET-OMat) where that lies near the starting structure, and from the starting structure too where the guess goes far. A few collinear magnetic orders are tried wherever a moment survives, and the relaxation keeps the starting symmetry unless such an order lowers it. All this is at 0 K, for perfectly ordered crystals, without zero-point energy, spin–orbit coupling, a Hubbard U or long-range dispersion forces. VASP gives the energies, forces and stresses, and our own optimiser moves the atoms and the cell, with the stress corrected for the finite cutoff."}, "notes": ["Ce's 4f electrons are in the valence. Functionals often place such levels poorly, and we haven't tested LAK on them."], "values": {"volume_Å3_per_atom": 15.76, "density_g_per_cm3": 7.89, "formation_energy_eV_per_atom": -0.621, "band_gap_eV": 0.07, "least_direct_gap_eV": 0.43, "magnetic_order": "antiferromagnetic", "net_spin_moment_μB_per_formula_unit": 0.0, "largest_atomic_spin_moment_μB": 0.74}, "structure": {"cell": {"a": 8.123}, "sites": [["Ce", "2a", 0, 0, 0], ["Os", "8c", 0.25, 0.25, 0.25], ["P", "24g", 0, 0.1419, 0.3572]], "relaxed_in": "LAK", "starting_structure": "a calculated one from the Materials Project", "before_relaxation": {"space_group": "Im-3", "cell": {"a": 8.084}, "sites": [["Ce", "2a", 0, 0, 0], ["Os", "8c", 0.25, 0.25, 0.25], ["P", "24g", 0, 0.143, 0.3555]]}}, "notes_on_the_results": {"notes": ["Relaxed CeOs₄P₁₂: space group Im-3, 17 atoms in the primitive cell, 15.76 Å³ per atom, 7.89 g/cm³", "Neighbours: Ce has 12 P at 3.12 Å and 8 Os at 3.52 Å. Os has 6 P at 2.38 Å and 2 Ce at 3.52 Å [OsP₆ octahedron, angles 82 to 98°]. P has 2 P at 2.30 and 2.32 Å, 2 Os at 2.38 Å and 1 Ce at 3.12 Å.", "Formation energy: −0.621 eV per atom, from fcc Ce (space group Fm-3m, antiferromagnetic in LAK), hcp Os (space group P6_3/mmc) and black P (space group Cmce; measured enthalpies usually start from red P or else from white P, which lies higher).", "Magnetism: antiferromagnetic, with no net moment. Spins are opposed in all of the Ce–Ce pairs at 7.03 Å and in none at 8.12 Å. The spins form alternating (100) layers, 4.1 Å apart. The moments within atomic spheres, whose radii are about 0.4 of each atom's shortest bond and so grow with it, are Ce ±0.74 μB.", "This is the lowest state found from four collinear starts. On the structure relaxed from parallel spins, rougher runs with fewer k-points give the states these energies in meV per Ce, by the share of Ce–Ce pairs that are opposed: this order (all at 7.03 Å), −22; half at 7.03 Å, −15.2; parallel, 0; no moments, +63. With the full k-points, and relaxed only where that promised a gain, this state lies 29 meV per Ce below the state whose large Ce spins are parallel. Relaxing this order promised next to no gain, so its structure is the one to which the parallel start relaxed.", "Band gap (LAK): 0.07 eV, indirect. The least direct gap is 0.43 eV. That is in the zone of the magnetic cell, which is twice as large as the crystal's primitive cell and folds its bands."]}, "run_times": {"this_calculation": ["VASP, LAK single point, 8 runs (light settings): from 4.8 min (17 atoms, 3×3×3 k-mesh, spin-polarised) to 28 min (34 atoms, 54 k-points, spin-polarised) on 4 vCPUs (AMD EPYC), summing to 1.9 h.", "VASP, LAK single point, 3 runs (spin-polarised): from 4.3 min (17 atoms, 6×6×6 k-mesh) to 19 min (34 atoms, 64 k-points, light settings) on 16 vCPUs, summing to 40 min.", "The learned potential PET-OMat, finite-difference Hessian to precondition DFT's relaxation, 2 runs (17 atoms): 10 s each on 4 vCPUs (AMD EPYC).", "VASP, LAK relaxation, 2 runs (17 atoms, 5×5×5 k-mesh, spin-polarised, 4 steps): 7.3 to 25 min each on 16 vCPUs.", "VASP, LAK single point with band energies (34 atoms, 108 k-points, bands at 56 k-points, spin-polarised): 38 min on 16 vCPUs (AMD EPYC).", "Together these used 37 vCPU-hours."]}}